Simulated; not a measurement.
{"formula": "Al2Si2O5(OH)4", "space_group": "Cc", "property": "relaxed structure and formation energy", "method": {"name": "r²SCAN+rVV10", "program": "dft", "known_error": "On layered crystals in our tests, it missed measured formation enthalpies by 0.08 eV per atom and volumes by 1.9% on average. Its competing phases and elements may have used any of our builds. Put on one zero, their energies agreed within 0.13 meV per atom in nine of ten, but about one magnetic run in fifty ended in another state."}, "notes": ["The hull is built from a list of measured and predicted phases of these elements, in the same method. Most of those were relaxed by a learned potential and then loosely by DFT, which in a few left the potential's cell as it was.", "The formation energy leaves out zero-point energy, which matters with so much hydrogen.", "A label such as Al1 counts that element's sites, in the structure's order.", "The gap in r²SCAN+rVV10 is typically 20 to 30% too narrow, by our tests."], "values": {"formation_energy_eV_per_atom": -2.462, "energy_above_hull_meV_per_atom": 9, "cohesive_energy_eV_per_atom": 5.53, "band_gap_eV": 5.88, "gap_is_direct": false, "least_direct_gap_eV": 5.99, "density_g_per_cm3": 2.67, "volume_Å3_per_atom": 9.45, "magnetic_order": "none", "dimensions_of_bonding": 2, "is_polar": true, "nearest_neighbours_Å": {"H–O": 0.96, "Si–O": 1.61, "Al–O": 1.86}, "neighbours": {"Al1 and Al2": "6 O at 1.86 to 1.98 Å [AlO₆ octahedron, angles 77 to 98°]", "H1 and H4": "1 O at 0.96 Å, facing 1 O at 2.55 to 2.60 Å (O–H···O 134 to 140°)", "H2": "1 O at 0.96 Å, facing 1 O at 1.95 Å (O–H···O 158°)", "H3": "1 O at 0.96 Å, facing 1 O at 2.12 Å (O–H···O 161°)", "Si1 and Si2": "4 O at 1.61 to 1.63 Å [SiO₄ tetrahedron, angles 105 to 113°]", "O1, O2 and O8": "2 Si at 1.61 to 1.63 Å (127 to 141° apart)", "O3, O4, O5 and O6": "1 H at 0.96 Å and 2 Al at 1.86 to 1.92 Å (Al–O–Al 99 to 106°)", "O7 and O9": "1 Si at 1.61 Å and 2 Al at 1.94 to 1.98 Å"}, "shortest_distances_of_other_pairs_Å": {"Si–Si": 2.92, "Al–Al": 2.92, "Al–Si": 3.15}, "lowest_mixture_of_other_formulas": [{"formula": "Al(OH)3", "space_group": "P2_12_12_1", "share_of_atoms": 0.412, "formation_energy_eV_per_atom": -1.926, "structure_is_from": "the Materials Project"}, {"formula": "SiO2", "space_group": "P3_221", "share_of_atoms": 0.353, "formation_energy_eV_per_atom": -3.055, "structure_is_from": "the Materials Project"}, {"formula": "AlO(OH)", "space_group": "Pnma", "share_of_atoms": 0.235, "formation_energy_eV_per_atom": -2.55, "structure_is_from": "the Materials Project"}], "energy_above_that_mixture_meV_per_atom": 9}, "measured": ["Measured: density 2.65 g/cm³ (nacrite).", "Measured: density 2.6 g/cm³ (dickite, 298 K, X-ray).", "Measured: formation enthalpy -4118.8 kJ/mol (dickite, 298.15 K).", "Measured: formation enthalpy -964.4 kcal/mol (dickite, 298 K, solution calorimetry).", "Measured: volume 9.67 Å³/atom (12 K, diffraction).", "Measured: volume 9.67 Å³/atom (diffraction).", "Measured: volume 9.63 Å³/atom (diffraction)."], "structure": {"cell": {"a": 5.136, "b": 8.862, "c": 14.121, "beta": 89.97}, "sites": [["Al", "4a", 0, -0.013, 0], ["Al", "4a", 0.0061, 0.3492, 0.5008], ["H", "4a", 0.1057, 0.4139, 0.0908], ["H", "4a", 0.1744, 0.1349, 0.1335], ["H", "4a", 0.1709, 0.1802, 0.632], ["H", "4a", 0.4066, 0.2756, 0.4193], ["Si", "4a", 0.345, 0.0011, 0.8073], ["Si", "4a", 0.3574, 0.3299, 0.8071], ["O", "4a", 0.073, 0.3872, 0.7756], ["O", "4a", 0.0798, 0.0646, 0.2597], ["O", "4a", 0.1267, 0.1803, 0.5658], ["O", "4a", 0.1893, 0.4958, 0.5683], ["O", "4a", 0.1901, 0.1328, 0.0655], ["O", "4a", 0.3139, 0.3699, 0.4247], ["O", "4a", 0.3145, 0.0133, 0.9203], ["O", "4a", 0.3918, 0.1645, 0.7582], ["O", "4a", 0.3899, 0.321, 0.9203]], "relaxed_in": "r²SCAN+rVV10", "before_relaxation": {"source": "a calculated one from the Materials Project", "space_group": "Cc", "cell": {"a": 5.231, "b": 9.069, "c": 14.532, "beta": 91.94}, "sites": [["Al", "4a", 0, 0.0015, 0], ["Al", "4a", 0.0067, 0.3331, 0.5], ["H", "4a", 0.1607, 0.4829, 0.1246], ["H", "4a", 0.1779, 0.1647, 0.1269], ["H", "4a", 0.1993, 0.1668, 0.6251], ["H", "4a", 0.4014, 0.2626, 0.4271], ["Si", "4a", 0.3312, 0.0187, 0.8099], ["Si", "4a", 0.3444, 0.3473, 0.8093], ["O", "4a", 0.0801, 0.4289, 0.7752], ["O", "4a", 0.083, 0.0663, 0.2628], ["O", "4a", 0.1186, 0.1649, 0.5638], ["O", "4a", 0.2029, 0.4719, 0.5668], ["O", "4a", 0.204, 0.1408, 0.0629], ["O", "4a", 0.3072, 0.3555, 0.4264], ["O", "4a", 0.3107, 0.0293, 0.9206], ["O", "4a", 0.3378, 0.1826, 0.7614], ["O", "4a", 0.3819, 0.3378, 0.9206]]}}, "notes_on_the_results": {"notes": ["DFT reaches this structure both by itself and after a learned potential has taken the relaxation's first steps. No distortion of lower symmetry was looked for, except any that an order of spins or orbitals brings, so the crystal may be unstable against one.", "Through its 6 O, each Al shares edges with 3 Al, and corners with 2 Si. Through its 4 O, each Si shares corners with 2 Al and 3 Si (Si–O–Si 127 to 141°).", "The strongest bonds, judged by their lengths, form layers, and the shortest contact between those is H–O at 1.95 Å. Between atoms other than H it is O–O at 2.86 Å.", "The formation energy is relative to fcc Al, H₂ molecules, diamond Si and O₂ molecules.", "The Al(OH)₃ in the mixture lies 12 meV per atom below a measured form, which is in space group P2_1/c (COD 1200016).", "Another structure of this formula, one from the Materials Project in space group P1, is level with the crystal, and has nearly the same volume.", "No moments survive from a start with parallel spins.", "The band gap is indirect, from the zone-boundary point k = (0, 1, 0) to Γ. The least direct gap lies at Γ. Here k is in the reciprocal axes of the conventional cell."]}, "run_times": {"relaxation_and_ground_state": ["The learned potential PET-MAD, first guess at the structure, which DFT may not use (34 atoms): 17 s on 4 vCPUs (Intel Xeon).", "r²SCAN+rVV10 single point, 2 runs (34 atoms, spin-polarised): 11 s (30 k-points) and 14 s (32 k-points) on 16 vCPUs (AMD EPYC).", "r²SCAN+rVV10 relaxation, 4 runs (34 atoms): from 10 s (24 k-points, 5 steps) to 25 s (32 k-points, 12 steps) on 16 vCPUs (AMD EPYC), summing to 64 s.", "r²SCAN+rVV10 single point with band energies, 2 runs (34 atoms, 32 k-points): 12 s (bands at 33 k-points) and 21 s (bands at 82 k-points) on 16 vCPUs (AMD EPYC).", "Together these used 34 vCPU-minutes."]}}